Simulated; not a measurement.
{"formula": "BaMg3Cu", "space_group": "Pm-3m", "property": "magnetic moments under pressure", "method": {"name": "r²SCAN, from cells of slightly less and more volume with the shape and atoms relaxed, at 0 K", "program": "dft", "known_error": "In our tests of r²SCAN on three strongly magnetic metals, the net moment's fall with pressure was within 12% of the measured one in two of them, but three times too small in YFe₂, and in 29 crystals whose d ln m/d ln V was 1 or more, another meta-GGA found no magnetic order in half, and typically differed by a factor of two in the rest."}, "notes": ["The remaining notes are on the crystal's structure and ground state.", "r²SCAN can give a metal moments that are too large, or that the real one lacks, and can choose the wrong order."], "structure": {"cell": {"a": 5.128}, "sites": [["Ba", "1a", 0, 0, 0], ["Mg", "3c", 0, 0.5, 0.5], ["Cu", "1b", 0.5, 0.5, 0.5]], "relaxed_in": "r²SCAN", "starting_structure": "a calculated one from the Alexandria database"}, "values": {"log_moment_slope_with_log_volume": 0.38, "hydrostatic_bulk_modulus_GPa": 32.8}, "ground_state": {"method": "r²SCAN", "program": "dft", "energy_above_hull_meV_per_atom": 70, "magnetic_order": "ferromagnetic"}, "notes_on_the_results": {"notes": ["With 2% less and more volume (steps of 0.02 in ln V), and the shape and atoms relaxed, in the same magnetic order, the pressure changes by +0.68 and −0.63 GPa, which is a bulk modulus of 32.8 GPa.", "The integral of the spin density's size, which is 0.25 μB per atom, changes by −0.81% when squeezed and by +0.70% when stretched, so d ln m/d ln V is 0.38. The net moment changes by −0.003 and +0.002 μB per formula unit."]}, "run_times": {"this_property": ["r²SCAN relaxation in a fixed cell, 3 runs (5 atoms, 686 k-points, spin-polarised, 1 step): 7 to 9 s each on 16 vCPUs (Intel Xeon), summing to 25 s."]}}